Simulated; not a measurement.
{"formula": "Ta2RhSi2", "space_group": "C2/m", "property": "optical response and colour of a metal", "method": {"name": "r²SCAN", "program": "dft", "known_error": "In our tests on 21 metals, its reflectance near 633 nm missed the measured one by 4 percentage points in the median, but by 19 to 28 in copper, TiN and AuAl₂, and in an earlier test by 38 in VN."}, "notes": ["The spectrum is that of independent particles, without local fields or spin–orbit coupling. The free electrons' damping isn't calculated, but taken as 0.1 eV. The transitions between bands are smeared by 0.1 eV, and their lifetimes, which would smooth peaks and dips, are left out.", "A reflectance is a flat surface's at normal incidence, and the colour is that of its mirror reflection in daylight. They and ε are means over polarisations. The film is free-standing and has that mean ε, and the sunlight is AM1.5G. The sphere is far smaller than the wavelength, and a value for a range is a mean over photon energy.", "The lowest plasmon is taken as the first energy at which ε₁ rises through zero with an ε₂ under 2, or under 5 if that zero is sharp. The strongest peak of energy loss can lie far higher. Over 8 eV ε₁ often grazes zero, so the plasmon can be many eV wide, and another zero could have counted. Its energy hasn't been tested against measurement."], "values": {"unscreened_plasma_energy_of_free_electrons_eV": 2.69, "least_unscreened_plasma_energy_over_polarisations_eV": 2.52, "polarisation_of_plasmon_and_onset": "in the direction in which the crystal conducts best", "lowest_plasmon_eV": 21.42, "interband_onset_eV": null, "reflectance_percent": {"450 nm": 48, "550 nm": 52, "633 nm": 53, "650 nm": 53}, "permittivity_at_633_nm": {"ε1": 6.1, "ε2": 22}, "interband_ε2": {"0.5 eV": 55, "0.75 eV": 41, "1 eV": 36, "1.25 eV": 34, "1.5 eV": 26, "2 eV": 22, "3 eV": 18, "5 eV": 11}, "colour_CIELAB": {"L*": 77, "a*": -1, "b*": 3, "C*": 4}, "sunlight_absorbed_by_an_opaque_piece_percent": 45, "daylight_through_a_10_nm_film_percent": 21, "width_of_hyperbolic_range_eV": 0.0, "absorption_of_a_small_sphere_in_water_um2_per_um3": {"400 to 700 nm": 12, "700 to 1350 nm": 4.3}, "mean_interband_ε2_from_800_to_2500_nm": 37}, "structure": {"cell": {"a": 10.006, "b": 3.733, "c": 9.144, "beta": 119.12}, "sites": [["Ta", "4i", 0.0245, 0, 0.1859], ["Ta", "4i", 0.1917, 0, 0.6], ["Rh", "4i", 0.2887, 0, 0.1396], ["Si", "4i", 0.3666, 0, 0.9337], ["Si", "4i", 0.4733, 0, 0.613]], "relaxed_in": "r²SCAN", "starting_structure": "a calculated one from the Alexandria database"}, "ground_state": {"method": "r²SCAN", "program": "dft", "energy_above_hull_meV_per_atom": 88, "magnetic_order": "none"}, "notes_on_the_results": {"notes": ["The free electrons' plasma energy is 2.69 eV (2.9 at 49° from c, 2.7 at 20° from a and 2.5 along b). The plasmon is given for light polarised in the direction in which the crystal conducts best. That polarisation's ε₁ first rises through zero at 0.46 eV, but with an ε₂ of 68 that is too damped to count as a plasmon. The lowest zero that is sharp, or has little loss, is the plasmon at 21.42 eV.", "For light polarised in the direction in which the crystal conducts best, the ε₂ of the transitions between bands is already over 1 at 0.3 eV, the lowest energy that is looked at, so no onset is given. A clear window, in which it stays under 1 just above the plasmon, is looked for only where the plasmon lies under 5 eV.", "At 633 nm, by axis, ε is −1.4 + 22i at 18° from a, 6.5 + 21i at 11° from c and 13 + 24i along b. Depending on the polarisation, the reflectance runs from 51 to 56%, a contrast of 5 points.", "The absorption of a small sphere of it in water has no strong, clear peak between 0.5 and 5 eV, but rises to 41 μm² per μm³ by 5 eV. The sphere's plasmon needs ε₁ near −3.5 and a small ε₂.", "From 6.20 eV to 7.32 eV, ε₁ is negative for one polarisation and positive for another, and that is the widest of several such stretches. But to count as hyperbolic it has to be larger in size than ε₂ in both, and no such range is 0.05 eV wide. Within that stretch it comes nearest at 6.95 eV, where ε is −1.5 + 11i along b and 1.4 + 10i at 17° from a."]}, "run_times": {"this_property": ["r²SCAN single point with independent-particle optics (10 atoms, 432 k-points, 216-point k-mesh for the optics, 128 bands, k·p interpolation between the k-points): 23 s on 16 vCPUs (AMD EPYC)."]}}